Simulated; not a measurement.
{"formula": "PbMnO3", "space_group": "P2/c", "property": "electric field gradients and quadrupole couplings", "method": {"name": "r²SCAN+U+rVV10 (U = 1.7 eV on Mn)", "program": "dft", "known_error": "In our tests on 74 crystals, none a known magnet or with a U, 83 quadrupole couplings lay typically 10% from the measured ones, but small ones can be far off, and in four salts with nearly degenerate d orbitals Fe's Mössbauer splittings were mostly 1.6 to 3 times too large."}, "notes": ["The gradients are for atoms at rest. Vzz is the tensor's principal value of largest size. A coupling is the size of eQVzz/h, for the isotope's tabulated quadrupole moment Q (Stone, IAEA, INDC(NDS)-0833, 2021). A site's number counts its element's sites in the structure's order.", "Spin–orbit coupling is left out, which can move the gradients at and beside Pb. In our tests it moved some heavy elements' by next to nothing, and Bi's in Bi₂Se₃ by over half.", "We haven't compared a gradient at Pb with measurement, so the known error doesn't cover it.", "The gradients are those of the magnetic state, whose order, uneven filling of the orbitals or slight distortion can give a site a gradient or an asymmetry that the structure's symmetry forbids. Where it makes a site's atoms differ, the largest is given. An NQR line leaves out the hyperfine field of that order, which would split it.", "The remaining notes are on the crystal's structure and ground state.", "r²SCAN+U+rVV10 can choose the wrong magnetic order, or give one to a crystal that really has none."], "caution": "Some of these results are doubtful; see the notes after them.", "values": {"sites": {"Pb": {"Vzz_1e21_V_per_m2": -19.6, "asymmetry": 0.45}, "Mn1": {"Vzz_1e21_V_per_m2": 2.86, "asymmetry": 0.47, "Vzz_axis": "at 72° to its shortest bond (to O)", "isotope": "55Mn", "quadrupole_coupling_size_MHz": 22.8, "highest_NQR_line_MHz": 6.58}, "Mn2": {"Vzz_1e21_V_per_m2": 2.69, "asymmetry": 0.59, "Vzz_axis": "at 69° to its shortest bond (to O)", "isotope": "55Mn", "quadrupole_coupling_size_MHz": 21.5, "highest_NQR_line_MHz": 6.08}, "O1": {"Vzz_1e21_V_per_m2": -4.81, "asymmetry": 0.85, "isotope": "17O", "quadrupole_coupling_size_MHz": 2.98, "highest_NQR_line_MHz": 0.807}, "O2": {"Vzz_1e21_V_per_m2": -4.7, "asymmetry": 0.83, "isotope": "17O", "quadrupole_coupling_size_MHz": 2.91, "highest_NQR_line_MHz": 0.79}, "O3": {"Vzz_1e21_V_per_m2": -3.33, "asymmetry": 0.62, "isotope": "17O", "quadrupole_coupling_size_MHz": 2.06, "highest_NQR_line_MHz": 0.58}, "O4": {"Vzz_1e21_V_per_m2": -3.77, "asymmetry": 0.18, "isotope": "17O", "quadrupole_coupling_size_MHz": 2.33, "highest_NQR_line_MHz": 0.695}}}, "structure": {"cell": {"a": 9.96, "b": 5.699, "c": 5.247, "beta": 80.08}, "sites": [["Pb", "4g", 0.3742, 0.25, 0.541], ["Mn", "2e", 0, 0.1255, 0.25], ["Mn", "2e", 0, 0.6252, 0.25], ["O", "2f", 0.5, 0.0024, 0.25], ["O", "2f", 0.5, 0.5023, 0.25], ["O", "4g", 0.0965, 0.1231, 0.8882], ["O", "4g", 0.0972, 0.3756, 0.3795]], "relaxed_in": "r²SCAN+U+rVV10 (U = 1.7 eV on Mn)", "starting_structure": "a calculated one from the Materials Project"}, "ground_state": {"method": "r²SCAN+U+rVV10", "program": "dft", "energy_above_hull_meV_per_atom": 127, "magnetic_order": "ferromagnetic"}, "notes_on_the_results": {"notes": ["By Löwdin's projections, Mn1's d orbitals hold 4.97 electrons, and dxy + dx²−y² − (dxz + dyz)/2 − dz² is −0.05, with z along the axis of Vzz; Mn2's d orbitals hold 4.99 electrons, and dxy + dx²−y² − (dxz + dyz)/2 − dz² is −0.06, with z along the axis of Vzz. These counts move charge from anions to cations, so they compare only between sites with like neighbours, and to about 0.03 electron. A positive imbalance makes Vzz more positive, but uneven p orbitals, which aren't counted, often outweigh it.", "At Pb, O1, O2, O3 and O4, a coarser mesh of k-points may change the gradient by up to a quarter, or by 0.04 × 10²¹ V/m² where it is small.", "Where the asymmetry is near 1, Vzz's sign and axis say little.", "The remaining notes are on the crystal's structure and ground state.", "The crystal lies 127 meV per atom above another structure of this formula, one from Alexandria in space group R-3.", "The electrons with a U may settle in several states, and this is the lowest that a search found in this cell.", "The crystal comes out as a metal with its U, which suits insulators: a U favours moments, and an order of charges or orbitals that would open a gap can be missed."]}, "run_times": {"this_property": ["r²SCAN+U+rVV10 single point with electric field gradients, 2 runs (20 atoms, spin-polarised): 85 s (320 k-points) and 2.7 min (660 k-points) on 16 vCPUs (AMD EPYC).", "r²SCAN+U+rVV10 single point (20 atoms, 336 k-points, spin-polarised): 2.0 min on 16 vCPUs (AMD EPYC).", "Together these used 97 vCPU-minutes."]}}